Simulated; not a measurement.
{"material": "amorphous Ti₀.₆Nb₀.₄O₂.₂ on GaN", "family": "amorphous insulators on GaN and silicon carbide", "design": {"channel": "GaN", "host": "Ti", "guest": "Nb", "share": 0.4, "nitrogen": 0}, "what": "one cell of amorphous Ti₀.₆Nb₀.₄O₂.₂", "formula": "Nb12Ti18O66", "method": "Quenched from the melt with the learned potential PET-MAD, which also gave the vibrations, and relaxed with its cell in r²SCAN (our DFT code). The gap with vibrations is from one snapshot, so its difference from the gap at rest is noisy. A gap is at Γ. It passes over one filled level for every 20 anions, and up to as many empty ones that are spread over fewer than ten atoms. The optical permittivity is from r²SCAN in VASP.", "check_against_measurements": {"summary": "Barriers for holes were compared with 18 photoemission values from three groups, mostly of simple oxides on GaN. A change of insulator within one group's values was 0.63 eV off, against 1.03 eV for predicting no change, but among the metal oxides alone it was hardly better than predicting no change. Barriers for electrons failed the same check (1.6 eV off, no better than no change), and oxynitrides, the interface's own dipole and the other properties are unchecked.", "properties": {"barrier for holes": {"bar": "missed, with an error in a change of 0.63 eV, where 0.5 was allowed and predicting no change gives 1.03", "least_change_taken_as_resolved": "0.65 eV"}}, "failed": {"barrier for electrons": "an error in a change of 1.63 eV, against a bar of 0.50 and 1.60 for predicting no change"}}, "known_limit": "Against 12 measured cases on GaN and SiC, ten of this method's conduction edges were within about 0.8 eV, as often high as low. MgO's was about 3 eV too low, and that of an oxide of Al and Ti 1.5 eV too high. So a change in the barrier for electrons between insulators was no better than predicting none.", "caveats": ["By our own rule, a cell is partly crystallised if its cations' strongest Bragg peak is over half a perfect crystal's. Glassy ones have 0.15 to 0.4 of it, and some lie between.", "The hybrid's gaps of these glasses can miss those of real films by about 2 eV either way. Silica's is 9.9 eV against a measured 8.9 (Afanas'ev and Stesmans, 2000), and MgO's barriers on GaN are 2.3 eV for holes and 0.1 for electrons, against a measured 1.2 and 2.8 (Supardan and colleagues, 2019)."], "quench_ps": 14.1, "partly_crystallised": false, "density_g_cm3": 3.298, "optical_permittivity_zz": 4.254, "gap_ev": {"r2scan": 3.384, "hse06": 4.523, "dielectric_dependent_pbe0": 5.145, "dielectric_dependent_pbe0_with_vibrations": 4.851}, "cations": {"Nb": {"anions_around": 5.583, "median_bond_angstrom": 1.961}, "Ti": {"anions_around": 5.167, "median_bond_angstrom": 1.902}}, "largest_force_left_ev_angstrom": 0.046, "structure_from_learned_potential": {"lattice_angstrom": [[11.534, 0.0, 0.0], [0.0, 11.534, 0.0], [0.0, 0.0, 11.534]], "sites_fractional": [["O", 0.8011, 0.7077, 0.2862], ["Ti", 0.2425, 0.9312, 0.4705], ["O", 0.7631, 0.1555, 0.1879], ["O", 0.0262, 0.1148, 0.2839], ["Ti", 0.4328, 0.2614, 0.345], ["Ti", 0.3969, 0.9802, 0.2551], ["O", 0.4458, 0.632, 0.7704], ["O", 0.2257, 0.4969, 0.9011], ["O", 0.1477, 0.392, 0.1096], ["O", 0.8693, 0.825, 0.4816], ["Nb", 0.5265, 0.7737, 0.749], ["O", 0.047, 0.6942, 0.924], ["Ti", 0.6241, 0.6049, 0.5283], ["O", 0.3878, 0.4299, 0.3353], ["O", 0.2701, 0.9953, 0.6142], ["Nb", 0.2838, 0.4131, 0.0245], ["Nb", 0.9988, 0.4656, 0.1625], ["O", 0.3242, 0.2589, 0.9889], ["Ti", 0.5997, 0.1762, 0.1613], ["O", 0.405, 0.0036, 0.9577], ["O", 0.9381, 0.4886, 0.0112], ["Nb", 0.1434, 0.6727, 0.5799], ["O", 0.0015, 0.9949, 0.0583], ["O", 0.6365, 0.6803, 0.6617], ["O", 0.3554, 0.8423, 0.8057], ["O", 0.6879, 0.8446, 0.1086], ["O", 0.741, 0.6438, 0.9523], ["O", 0.4344, 0.2561, 0.5056], ["O", 0.775, 0.5594, 0.4655], ["O", 0.1515, 0.8814, 0.9017], ["Nb", 0.7181, 0.8049, 0.9532], ["O", 0.1376, 0.8046, 0.7058], ["O", 0.0665, 0.7165, 0.39], ["O", 0.4966, 0.3084, 0.1888], ["O", 0.2158, 0.5499, 0.4976], ["O", 0.6085, 0.4581, 0.061], ["O", 0.2135, 0.0721, 0.0989], ["O", 0.081, 0.9719, 0.4897], ["O", 0.2492, 0.7821, 0.5062], ["Ti", 0.2891, 0.1075, 0.9642], ["Nb", 0.098, 0.0028, 0.1925], ["Nb", 0.9217, 0.6723, 0.4169], ["O", 0.6588, 0.2266, 0.5795], ["O", 0.2821, 0.7115, 0.9898], ["O", 0.9633, 0.314, 0.2042], ["Ti", 0.1749, 0.7127, 0.8505], ["O", 0.8008, 0.3026, 0.3777], ["Ti", 0.5149, 0.4711, 0.1945], ["Ti", 0.0264, 0.8534, 0.99], ["O", 0.6445, 0.0037, 0.4884], ["O", 0.3999, 0.9586, 0.4227], ["O", 0.6297, 0.751, 0.4312], ["O", 0.3698, 0.514, 0.1206], ["O", 0.4667, 0.6073, 0.487], ["O", 0.8048, 0.4702, 0.1732], ["Ti", 0.8814, 0.1997, 0.2766], ["Nb", 0.7689, 0.4938, 0.0087], ["O", 0.2168, 0.08, 0.8291], ["O", 0.9477, 0.5244, 0.319], ["O", 0.118, 0.8264, 0.1319], ["Nb", 0.2323, 0.707, 0.1538], ["O", 0.5055, 0.0561, 0.1603], ["O", 0.3606, 0.8563, 0.1409], ["O", 0.2127, 0.6064, 0.7208], ["O", 0.8459, 0.094, 0.4174], ["O", 0.527, 0.7795, 0.9441], ["Nb", 0.9404, 0.9549, 0.4183], ["O", 0.985, 0.6339, 0.5747], ["O", 0.664, 0.8576, 0.8069], ["O", 0.5426, 0.8878, 0.2937], ["O", 0.3114, 0.6737, 0.2908], ["O", 0.4913, 0.8532, 0.6151], ["O", 0.1166, 0.5984, 0.1628], ["Ti", 0.5745, 0.3408, 0.9172], ["O", 0.3516, 0.1436, 0.2981], ["Ti", 0.7767, 0.4558, 0.3381], ["O", 0.545, 0.2709, 0.7792], ["Ti", 0.5453, 0.8906, 0.4649], ["O", 0.2239, 0.9512, 0.3001], ["O", 0.5624, 0.6424, 0.203], ["O", 0.3793, 0.4068, 0.6754], ["O", 0.5854, 0.1896, 0.3409], ["Ti", 0.6918, 0.1528, 0.4535], ["Ti", 0.3512, 0.5082, 0.7856], ["Ti", 0.3438, 0.5645, 0.4061], ["Nb", 0.6499, 0.7609, 0.2535], ["O", 0.8695, 0.8494, 0.9385], ["Nb", 0.5216, 0.3238, 0.6254], ["O", 0.6029, 0.4546, 0.5904], ["O", 0.4368, 0.433, 0.905], ["O", 0.6002, 0.2195, 0.0083], ["O", 0.9632, 0.9049, 0.2731], ["Ti", 0.234, 0.9388, 0.752], ["O", 0.6231, 0.461, 0.318], ["Ti", 0.3932, 0.8472, 0.9795], ["O", 0.7299, 0.3946, 0.8904]]}, "structure_after_r2scan": {"lattice_angstrom": [[11.1, 0.269, -0.208], [0.269, 11.691, 0.118], [-0.208, 0.118, 11.779]], "sites_fractional": [["O", 0.7865, 0.7156, 0.2835], ["Ti", 0.2495, 0.9294, 0.4846], ["O", 0.7621, 0.1784, 0.1904], ["O", 0.0259, 0.0943, 0.2698], ["Ti", 0.4263, 0.2855, 0.3455], ["Ti", 0.3779, 0.0205, 0.2735], ["O", 0.4348, 0.6288, 0.7503], ["O", 0.2137, 0.4513, 0.8951], ["O", 0.1593, 0.3805, 0.1188], ["O", 0.8602, 0.8326, 0.4606], ["Nb", 0.527, 0.7633, 0.7397], ["O", 0.0183, 0.7068, 0.916], ["Ti", 0.63, 0.609, 0.5292], ["O", 0.3821, 0.4469, 0.3299], ["O", 0.2568, 0.9987, 0.6259], ["Nb", 0.2896, 0.3927, 0.0215], ["Nb", 0.0101, 0.464, 0.1638], ["O", 0.3398, 0.2398, 0.998], ["Ti", 0.5897, 0.1957, 0.1606], ["O", 0.4522, 0.9546, 0.9765], ["O", 0.9444, 0.4642, 0.0116], ["Nb", 0.1362, 0.6795, 0.5746], ["O", 0.0258, 0.0076, 0.0449], ["O", 0.6504, 0.6784, 0.6626], ["O", 0.3634, 0.8455, 0.8009], ["O", 0.6492, 0.8393, 0.1108], ["O", 0.7651, 0.6571, 0.9706], ["O", 0.4361, 0.2849, 0.5004], ["O", 0.7724, 0.5584, 0.4551], ["O", 0.1245, 0.8841, 0.873], ["Nb", 0.7016, 0.8106, 0.9635], ["O", 0.1324, 0.7993, 0.6875], ["O", 0.0688, 0.7181, 0.4064], ["O", 0.4757, 0.3241, 0.1808], ["O", 0.2224, 0.5509, 0.5104], ["O", 0.6109, 0.4709, 0.0678], ["O", 0.2617, 0.0321, 0.1241], ["O", 0.0808, 0.962, 0.4824], ["O", 0.2634, 0.7793, 0.5088], ["Ti", 0.3512, 0.0793, 0.0032], ["Nb", 0.1029, 0.9795, 0.183], ["Nb", 0.9157, 0.6704, 0.4123], ["O", 0.6654, 0.2294, 0.578], ["O", 0.2674, 0.6958, 0.9488], ["O", 0.9781, 0.3221, 0.2424], ["Ti", 0.1467, 0.7154, 0.8334], ["O", 0.805, 0.2992, 0.3883], ["Ti", 0.5156, 0.4845, 0.1912], ["Ti", 0.0182, 0.8558, 0.9819], ["O", 0.6502, 0.0145, 0.4864], ["O", 0.3979, 0.9935, 0.4409], ["O", 0.622, 0.7602, 0.4339], ["O", 0.3493, 0.5306, 0.1093], ["O", 0.472, 0.6084, 0.483], ["O", 0.816, 0.4796, 0.1739], ["Ti", 0.8907, 0.2019, 0.2804], ["Nb", 0.7746, 0.5023, 0.0116], ["O", 0.2669, 0.0586, 0.8689], ["O", 0.9517, 0.5311, 0.3263], ["O", 0.1232, 0.8157, 0.1087], ["Nb", 0.2495, 0.6786, 0.1351], ["O", 0.4828, 0.0852, 0.1532], ["O", 0.3665, 0.7909, 0.1183], ["O", 0.1898, 0.5974, 0.7272], ["O", 0.8488, 0.0907, 0.4064], ["O", 0.5332, 0.7277, 0.9301], ["Nb", 0.9426, 0.9484, 0.3978], ["O", 0.9717, 0.6378, 0.5705], ["O", 0.6468, 0.8583, 0.8149], ["O", 0.5232, 0.9065, 0.2994], ["O", 0.2872, 0.6703, 0.2884], ["O", 0.4933, 0.8542, 0.6104], ["O", 0.0981, 0.5964, 0.154], ["Ti", 0.5797, 0.3476, 0.9118], ["O", 0.3325, 0.1707, 0.3083], ["Ti", 0.7911, 0.4492, 0.3368], ["O", 0.5581, 0.2767, 0.7783], ["Ti", 0.5454, 0.9065, 0.469], ["O", 0.2362, 0.942, 0.3094], ["O", 0.5412, 0.6438, 0.2252], ["O", 0.3802, 0.4115, 0.6813], ["O", 0.5796, 0.2019, 0.3377], ["Ti", 0.6954, 0.1616, 0.4511], ["Ti", 0.3381, 0.5097, 0.7843], ["Ti", 0.3368, 0.5737, 0.4096], ["Nb", 0.6266, 0.7681, 0.2604], ["O", 0.8485, 0.8764, 0.9678], ["Nb", 0.531, 0.334, 0.6269], ["O", 0.6135, 0.4602, 0.598], ["O", 0.4372, 0.4367, 0.9101], ["O", 0.6044, 0.2302, 0.011], ["O", 0.976, 0.888, 0.2581], ["Ti", 0.2373, 0.9479, 0.7663], ["O", 0.6308, 0.4477, 0.3042], ["Ti", 0.4012, 0.8083, 0.9666], ["O", 0.7265, 0.4151, 0.8897]]}, "run_times": ["r²SCAN and HSE06 on the channel's crystal in our DFT code (4 atoms): 11 s on 16 vCPUs (Intel Xeon).", "melt, quench and vibrations of the glass with PET-MAD, 6 runs (96 atoms): 1,550 to 1,651 s each on 4 vCPUs (AMD EPYC).", "r²SCAN relaxation of the glass in our DFT code, 6 runs (96 atoms): 234 to 542 s each on 16 vCPUs (AMD EPYC).", "levels of the glass in our DFT code, once with HSE06 and twice with dielectric-dependent PBE0, 6 runs (96 atoms): 279 to 1,022 s each on 16 vCPUs (AMD EPYC, Intel Xeon).", "melt and quench of the insulator on the channel with PET-MAD, 10 runs (289 atoms): 921 to 1,795 s each on 16 vCPUs (AMD EPYC).", "r²SCAN relaxation of the stack in our DFT code, 10 runs (379 atoms): 476 to 1,915 s each on 16 vCPUs (AMD EPYC, Intel Xeon)."]}